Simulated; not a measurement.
{"material": "amorphous SiO₂/largely crystalline HfO₂ with an oxide layer of 75% Dy and 25% Sc", "family": "dipole layers between amorphous silica and largely crystalline hafnia", "design": {"dopant": "Sc", "codopant": "Dy", "share": 75}, "added_cations_1e14_per_cm2": {"Dy": 5.44, "Sc": 1.81}, "method": "Learned potentials made this structure. NEP89 quenched the two films, and PET-MAD relaxed them, and then, with every mass set to 25 u, melted the middle of the stack at 5000 K, held it at 3200 K for 4.5 ps, cooled it to 1400 K in 9 ps and then to 100 K, and relaxed it. r²SCAN in our DFT code at 500 eV (PAW, Γ point, dipole correction) then relaxed it for up to 12 steps, towards 0.12 eV/Å. Atoms tagged 0 stayed where the potentials put them, and those tagged 2 moved as one body. The undoped stacks' and crystalline oxides' values were calculated beforehand in our DFT code, with the same PAW files. A threshold shift is the vacuum step of a blank, which is the same stack with a layer of HfO₂, less this stack's. The learned potential is poor for open 4f shells, so it melted Y in place of Dy, and only the DFT relaxation tells the two apart. There Dy is trivalent, with its 4f electrons held in the core, so their levels are left out of the gap.", "check_against_measurements": "This method missed its check: for six elements, differences between mean shifts were 0.32 V off, where 0.25 was allowed and predicting no change gives 0.44. That supports a large change's direction, and not its size. The other quantities are unchecked. Measured with Dy alone, in other stacks: about −0.25 V from a 1 nm cap, of which an unknown share reached the interface (Van Elshocht et al., Journal of Vacuum Science and Technology B 27, 209, 2009). Measured with Sc alone, in other stacks: −0.05 V for a whole film of its oxide, with fixed charge taken out (Adachi et al., ECS Transactions 11(4), 157, 2007).", "limits": "There is no silicon channel, gate metal or fixed charge, and the layer was put at the interface by hand. The potentials have no explicit long-range electrostatics. PET-MAD's energies favour large dipoles more than r²SCAN's do, so it probably exaggerates differences between layers. The slab's free faces can set its gap. The melt's height is fixed by an assumed volume for each oxide, which the added thickness mostly repeats.", "note": "This is one small glass. Its step scatters from glass to glass by 0.6 to 1.2 V, depending on the layer, so only the mean of many is a prediction. A state's shares are as our DFT code divides it among the atoms, and another division would give other shares.", "caution": "Some of these results are doubtful; see the notes after them.", "zero_of_the_shifts": "The blank only adds HfO₂ to HfO₂, which should shift nothing, yet its vacuum step lies 0.26 ± 0.05 V from that of the stack with no layer, for an unknown cause. So the zero of these shifts is unsure by about that much, and those from the blank were mostly more negative than the measured ones.", "threshold_shift_of_all_cells_V": {"mean": -0.432, "standard_error": 0.078, "cells": 127, "mean_from_the_stack_with_no_layer": -0.169}, "r2SCAN": {"vacuum_step_hafnia_less_silica_eV": -0.596, "slab_gap_eV": 3.943, "highest_filled_state_shares": {"O": 0.95, "Si": 0.0, "Hf": 0.05, "Dy": 0.0, "Sc": 0.0}, "lowest_empty_state_shares": {"O": 0.42, "Si": 0.0, "Hf": 0.44, "Dy": 0.09, "Sc": 0.05}, "threshold_shift_V": -0.948, "largest_force_left_eV_per_angstrom": 0.099, "dopants": {"Dy": {"effective_coordination_number": 5.4, "oxygen_bond_angstrom": 2.265, "share_of_its_oxygens_on_Si": 0.38, "share_of_its_oxygens_on_Hf": 0.72}, "Sc": {"effective_coordination_number": 4.69, "oxygen_bond_angstrom": 2.065, "share_of_its_oxygens_on_Si": 0.6, "share_of_its_oxygens_on_Hf": 0.5}}, "Si_O_Si_bridges": 40, "oxygens_on_one_Si": 16, "O_O_bonds": 0}, "structure_from_the_learned_potentials": {"cell_angstrom": [10.5, 10.5, 29.0], "elements": "O Si Si Si O O O Si O O O O O O O Si O O Si Si O O Si O O Si O O Si O Si O Si O Si O O O Si O O O O O Si Si O O O Si O O O O Si O O Si O O O O O Si O Si O Si Si Si O O O O O Hf O Hf O O Hf Hf Hf Hf Hf O O O Hf O O O O Hf O Hf O O O O O O O O O O O O O Hf O Hf Hf O Hf Hf O O O O Hf Hf O O O Hf O O Hf O Hf Hf Hf O O O Hf O O O O Hf O O Dy O Dy O O O Dy Dy O O O O Sc Dy O Sc O O O Dy", "tags": "11101010011010101100010010001110100001111110111101101010100001010011101011112111111121212122222122121222122212212221111121112221112222112212212111111111111111111111", "positions_angstrom": [[10.365, 7.372, 10.888], [6.976, 9.858, 10.282], [8.13, 6.382, 14.448], [6.634, 8.382, 7.41], [5.593, 9.31, 10.961], [3.826, 2.789, 8.725], [7.025, 1.006, 10.717], [9.465, 2.589, 8.178], [0.504, 2.255, 7.714], [9.372, 6.892, 13.604], [2.424, 8.599, 14.558], [0.215, 10.23, 7.671], [6.938, 7.942, 12.651], [9.564, 5.928, 5.99], [3.088, 9.13, 11.989], [0.152, 10.073, 6.036], [10.207, 4.823, 10.341], [2.519, 1.982, 13.592], [8.408, 1.641, 5.741], [4.251, 2.934, 7.185], [5.741, 6.997, 7.412], [4.894, 10.478, 13.163], [5.97, 5.375, 7.333], [7.142, 5.053, 6.269], [3.159, 3.127, 11.13], [5.689, 0.572, 6.003], [8.088, 7.968, 6.867], [10.138, 7.206, 8.301], [9.994, 3.35, 11.026], [2.922, 4.415, 13.411], [6.953, 5.17, 10.213], [8.391, 1.663, 7.376], [3.207, 1.972, 9.986], [6.766, 9.087, 8.852], [2.854, 0.858, 6.049], [1.548, 0.157, 5.376], [4.211, 0.313, 5.333], [1.696, 1.307, 9.79], [1.996, 8.419, 12.981], [7.243, 3.723, 10.855], [4.047, 0.781, 10.663], [5.874, 5.942, 11.146], [0.77, 3.15, 12.065], [4.683, 4.481, 6.886], [9.782, 6.398, 9.783], [1.048, 4.333, 17.394], [4.623, 6.583, 13.359], [9.566, 2.384, 9.773], [3.076, 2.492, 6.124], [7.346, 2.314, 11.687], [0.625, 9.238, 12.766], [6.43, 4.784, 8.768], [8.164, 6.222, 9.957], [9.149, 4.119, 7.781], [2.338, 3.165, 12.494], [2.651, 0.53, 7.659], [7.312, 7.639, 15.076], [9.586, 7.378, 6.767], [9.504, 0.503, 5.342], [8.792, 3.213, 5.342], [6.974, 1.133, 5.152], [8.978, 2.558, 12.124], [6.045, 9.573, 6.497], [4.385, 10.067, 11.675], [5.433, 1.809, 7.039], [8.686, 4.574, 6.287], [6.555, 2.372, 13.077], [6.07, 6.589, 12.612], [3.161, 6.021, 13.8], [1.196, 0.878, 8.293], [8.388, 9.339, 10.772], [10.424, 8.464, 5.87], [1.469, 2.724, 20.25], [4.944, 4.486, 18.828], [8.266, 2.464, 20.172], [7.057, 8.355, 16.933], [10.217, 1.337, 22.033], [3.329, 8.565, 19.534], [4.832, 7.527, 20.24], [0.822, 0.281, 19.563], [8.217, 1.364, 16.954], [6.73, 0.002, 20.022], [10.154, 9.006, 19.659], [4.614, 0.435, 17.596], [6.717, 5.116, 23.421], [1.451, 8.051, 20.156], [4.968, 9.068, 23.786], [2.966, 6.028, 15.42], [4.968, 7.7, 22.315], [4.61, 10.208, 19.534], [3.212, 3.865, 21.835], [6.716, 6.584, 22.027], [10.22, 3.865, 21.838], [10.216, 5.114, 23.424], [3.214, 1.336, 22.03], [9.318, 8.421, 12.245], [4.964, 3.818, 23.786], [1.469, 9.064, 23.787], [5.807, 6.782, 17.414], [10.216, 6.584, 22.031], [5.082, 2.378, 20.211], [1.469, 3.818, 23.798], [1.466, 1.007, 23.848], [8.466, 1.011, 23.847], [6.493, 1.203, 18.279], [8.463, 6.262, 23.845], [6.724, 3.863, 21.838], [4.968, 1.009, 23.84], [3.116, 7.145, 18.012], [4.967, 2.45, 22.314], [6.724, 9.113, 21.832], [10.18, 1.999, 19.651], [1.466, 7.699, 22.312], [1.465, 6.261, 23.845], [8.467, 7.701, 22.313], [1.316, 0.37, 17.52], [2.997, 1.677, 18.265], [8.758, 10.104, 13.407], [4.871, 4.256, 15.79], [0.442, 5.794, 16.984], [10.217, 10.361, 23.418], [3.301, 3.183, 19.567], [10.347, 3.809, 18.38], [7.774, 4.988, 19.206], [3.218, 6.585, 22.031], [6.719, 10.364, 23.417], [10.219, 9.114, 21.831], [6.722, 9.0, 18.794], [6.682, 3.364, 19.182], [8.653, 7.782, 20.282], [1.466, 2.452, 22.322], [8.469, 2.454, 22.32], [3.216, 10.361, 23.417], [8.472, 3.819, 23.796], [2.964, 9.646, 17.48], [7.422, 3.298, 17.23], [3.216, 5.113, 23.422], [6.72, 1.335, 22.027], [8.726, 0.043, 19.733], [4.968, 6.261, 23.848], [8.47, 9.068, 23.788], [4.271, 5.622, 17.253], [3.216, 9.113, 21.83], [4.147, 1.611, 15.942], [3.314, 0.079, 14.693], [5.336, 9.705, 16.079], [6.783, 9.722, 14.135], [7.938, 10.067, 16.211], [8.444, 7.168, 17.677], [2.057, 6.788, 12.877], [6.866, 3.619, 14.906], [6.826, 6.847, 19.568], [2.522, 4.48, 18.128], [1.146, 0.466, 15.503], [1.376, 3.384, 16.125], [7.0, 5.529, 13.516], [8.894, 5.248, 17.523], [1.626, 7.64, 16.525], [8.389, 5.198, 15.518], [3.167, 3.236, 15.32], [8.561, 2.03, 15.131], [10.02, 1.423, 17.686], [0.34, 9.054, 17.685], [10.163, 1.095, 13.94]]}, "structure_after_r2SCAN": {"cell_angstrom": [10.5, 10.5, 29.0], "elements": "O Si Si Si O O O Si O O O O O O O Si O O Si Si O O Si O O Si O O Si O Si O Si O Si O O O Si O O O O O Si Si O O O Si O O O O Si O O Si O O O O O Si O Si O Si Si Si O O O O O Hf O Hf O O Hf Hf Hf Hf Hf O O O Hf O O O O Hf O Hf O O O O O O O O O O O O O Hf O Hf Hf O Hf Hf O O O O Hf Hf O O O Hf O O Hf O Hf Hf Hf O O O Hf O O O O Hf O O Dy O Dy O O O Dy Dy O O O O Sc Dy O Sc O O O Dy", "tags": "11101010011010101100010010001110100001111110111101101010100001010011101011112111111121212122222122121222122212212221111121112221112222112212212111111111111111111111", "positions_angstrom": [[10.304, 7.435, 10.905], [6.97, 9.951, 10.242], [8.063, 6.57, 14.444], [6.634, 8.382, 7.41], [5.584, 9.435, 10.934], [3.826, 2.789, 8.725], [7.007, 1.112, 10.668], [9.465, 2.589, 8.178], [0.504, 2.255, 7.714], [9.34, 7.131, 13.686], [2.398, 8.806, 14.468], [0.215, 10.23, 7.671], [6.962, 8.068, 12.58], [9.564, 5.928, 5.99], [3.042, 9.255, 11.857], [0.152, 10.073, 6.036], [10.18, 4.885, 10.347], [2.578, 2.17, 13.578], [8.408, 1.641, 5.741], [4.251, 2.934, 7.185], [5.741, 6.997, 7.412], [4.829, 10.545, 13.155], [5.97, 5.375, 7.333], [7.142, 5.053, 6.269], [3.065, 3.261, 11.07], [5.689, 0.572, 6.003], [8.088, 7.968, 6.867], [10.138, 7.206, 8.301], [9.971, 3.415, 11.028], [2.896, 4.612, 13.339], [6.938, 5.24, 10.2], [8.391, 1.663, 7.376], [3.166, 2.048, 9.996], [6.766, 9.087, 8.852], [2.854, 0.858, 6.049], [1.548, 0.157, 5.376], [4.211, 0.313, 5.333], [1.687, 1.315, 9.791], [1.968, 8.604, 12.901], [7.255, 3.822, 10.88], [4.067, 0.933, 10.694], [5.86, 6.044, 11.102], [0.731, 3.242, 12.101], [4.683, 4.481, 6.886], [9.761, 6.453, 9.789], [1.031, 4.56, 17.309], [4.61, 6.767, 13.28], [9.575, 2.434, 9.776], [3.076, 2.492, 6.124], [7.318, 2.39, 11.679], [0.59, 9.409, 12.684], [6.43, 4.784, 8.768], [8.141, 6.285, 9.914], [9.149, 4.119, 7.781], [2.32, 3.324, 12.478], [2.651, 0.53, 7.659], [7.165, 7.786, 15.047], [9.586, 7.378, 6.767], [9.504, 0.503, 5.342], [8.792, 3.213, 5.342], [6.974, 1.133, 5.152], [8.953, 2.619, 12.112], [6.045, 9.573, 6.497], [4.364, 10.174, 11.652], [5.433, 1.809, 7.039], [8.686, 4.574, 6.287], [6.53, 2.443, 13.068], [6.067, 6.727, 12.553], [3.143, 6.217, 13.728], [1.196, 0.878, 8.293], [8.409, 9.484, 10.709], [10.424, 8.464, 5.87], [1.435, 2.941, 20.192], [4.908, 4.684, 18.755], [8.222, 2.679, 20.104], [7.047, 8.553, 16.917], [10.175, 1.562, 21.979], [3.293, 8.763, 19.473], [4.775, 7.725, 20.186], [0.77, 0.501, 19.5], [8.184, 1.533, 16.906], [6.696, 0.209, 19.978], [10.117, 9.209, 19.602], [4.581, 0.662, 17.547], [6.675, 5.341, 23.367], [1.413, 8.272, 20.103], [4.927, 9.293, 23.732], [2.954, 6.245, 15.346], [4.927, 7.925, 22.262], [4.568, 10.394, 19.459], [3.171, 4.09, 21.782], [6.675, 6.809, 21.973], [10.179, 4.09, 21.785], [10.175, 5.339, 23.37], [3.173, 1.561, 21.976], [9.28, 8.57, 12.225], [4.922, 4.044, 23.732], [1.428, 9.29, 23.733], [5.792, 6.99, 17.414], [10.174, 6.809, 21.977], [5.038, 2.582, 20.148], [1.427, 4.043, 23.744], [1.424, 1.232, 23.794], [8.425, 1.236, 23.793], [6.457, 1.389, 18.232], [8.422, 6.488, 23.791], [6.682, 4.088, 21.784], [4.926, 1.234, 23.786], [3.084, 7.384, 17.925], [4.926, 2.675, 22.261], [6.683, 9.338, 21.778], [10.148, 2.234, 19.596], [1.425, 7.924, 22.259], [1.424, 6.486, 23.791], [8.426, 7.926, 22.259], [1.263, 0.571, 17.463], [2.956, 1.889, 18.206], [8.709, 10.248, 13.362], [4.87, 4.507, 15.727], [0.428, 6.023, 16.906], [10.175, 10.586, 23.365], [3.258, 3.4, 19.506], [10.339, 4.034, 18.306], [7.724, 5.189, 19.113], [3.177, 6.81, 21.977], [6.678, 10.59, 23.363], [10.177, 9.339, 21.778], [6.69, 9.187, 18.772], [6.64, 3.56, 19.104], [8.617, 7.993, 20.231], [1.424, 2.677, 22.268], [8.427, 2.679, 22.266], [3.174, 10.586, 23.363], [8.43, 4.044, 23.743], [2.929, 9.889, 17.32], [7.373, 3.45, 17.157], [3.174, 5.338, 23.368], [6.679, 1.56, 21.974], [8.678, 0.249, 19.646], [4.927, 6.486, 23.794], [8.429, 9.293, 23.735], [4.254, 5.849, 17.202], [3.174, 9.338, 21.776], [4.18, 1.866, 15.905], [3.296, 0.282, 14.714], [5.317, 9.936, 16.037], [6.737, 9.862, 14.105], [7.922, 10.235, 16.143], [8.455, 7.401, 17.633], [2.028, 6.973, 12.816], [6.838, 3.779, 14.886], [6.786, 7.05, 19.545], [2.5, 4.694, 18.051], [1.105, 0.666, 15.447], [1.361, 3.614, 16.04], [7.001, 5.679, 13.462], [8.892, 5.472, 17.488], [1.596, 7.871, 16.434], [8.317, 5.384, 15.511], [3.173, 3.464, 15.281], [8.529, 2.196, 15.087], [9.982, 1.656, 17.624], [0.313, 9.26, 17.629], [10.104, 1.254, 13.891]]}, "notes_on_the_results": {"known_limit": "Where our DFT code holds a lanthanide's 4f shell in the core, it uses pslibrary's PAW files with an added f projector. That projector was set by agreement with VASP, so a repeat in VASP isn't wholly independent. "}, "run_times": ["melt and quench of 2 cells with the learned potential PET-MAD, 64 runs (164 atoms): 2,870 to 5,125 s each on 4 vCPUs (AMD EPYC).", "r²SCAN relaxation in our DFT code, 128 runs (164 atoms): 122 to 1,159 s each on 16 vCPUs (AMD EPYC, Intel Xeon).", "HSE06 single point in our DFT code, 4 runs (164 atoms): 461 to 818 s each on 16 vCPUs (AMD EPYC, Intel Xeon)."]}